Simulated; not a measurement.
{"formula": "Cs2Cu2P6O18·8H2O", "space_group": "P-1", "property": "a calculation that gave no result", "of": {"calculation": "magnetocrystalline anisotropy", "settings": {"functional": "r2SCAN", "self-consistent": false}}, "method": {"name": "magnetocrystalline anisotropy, for the crystal as relaxed in r²SCAN+U (U = 3 eV on Cu)", "program": "dft"}, "notes": ["The remaining notes are on the crystal's structure and ground state.", "In our tests on ten oxides and oxychlorides of divalent Cu, the gap in r²SCAN with a U missed measured ones by 0.4 eV on average, and was from 1.0 too narrow to 0.4 too wide.", "r²SCAN+U can choose the wrong magnetic order, or give one to a crystal that really has none."], "caution": "The crystal's structure or ground state is in some doubt; see the notes after the results.", "structure": {"cell": {"a": 7.564, "b": 8.601, "c": 9.793, "alpha": 101.96, "beta": 91.25, "gamma": 106.33}, "sites": [["Cs", "2i", 0.2236, 0.4122, 0.828], ["Cu", "1a", 0, 0, 0], ["Cu", "1h", 0.5, 0.5, 0.5], ["H", "2i", 0.0352, 0.9038, 0.7445], ["H", "2i", 0.114, 1.0016, 0.2412], ["H", "2i", 0.1643, 0.7761, 0.0369], ["H", "2i", 0.1777, 0.3094, 0.4593], ["H", "2i", 0.2559, 0.8795, 0.9245], ["H", "2i", 0.3092, 0.1961, 0.4373], ["H", "2i", 0.3166, 0.3058, 0.1419], ["H", "2i", 0.3917, 0.16, 0.0741], ["P", "2i", 0.2214, 0.7268, 0.5541], ["P", "2i", 0.3021, 0.6498, 0.2589], ["P", "2i", 0.4906, 1.0008, 0.2824], ["O", "2i", 0.01, 0.0039, 0.7994], ["O", "2i", 0.0441, 0.7218, 0.6178], ["O", "2i", 0.139, 0.836, 0.9666], ["O", "2i", 0.1814, 0.6934, 0.388], ["O", "2i", 0.1879, 0.6372, 0.1293], ["O", "2i", 0.2949, 0.2994, 0.497], ["O", "2i", 0.3053, 0.2203, 0.0567], ["O", "2i", 0.3117, 0.0303, 0.3232], ["O", "2i", 0.3302, 0.6185, 0.5923], ["O", "2i", 0.3542, 0.9144, 0.5884], ["O", "2i", 0.3747, 0.5102, 0.2748], ["O", "2i", 0.4401, 0.9546, 0.8491], ["O", "2i", 0.48, 0.8115, 0.2825]], "relaxed_in": "r²SCAN+U (U = 3 eV on Cu)", "starting_structure": "a measured one from the Crystallography Open Database"}, "ground_state": {"method": "r²SCAN+U", "program": "dft", "energy_above_hull_meV_per_atom": 27, "magnetic_order": "ferromagnetic", "kind_of_order_is_decided_in_this_method": false}, "notes_on_the_results": {"notes": ["The anisotropy is not settled, since second variation couldn't be solved, and self-consistent runs alone aren't made for an order of so low a symmetry. The finest k-mesh has 18 points, with a smearing of 0.05 eV.", "The remaining notes are on the crystal's structure and ground state.", "The magnetic order is undecided, since the lowest states are too close to rank with confidence.", "The gap depends on the order: in r²SCAN+U and on the same k-points, another state, with opposed spins and no net moment, has a gap that is 0.06 eV wider."]}, "run_times": {"this_calculation": ["r²SCAN single point with force-theorem magnetic anisotropy, stopped by an error (52 atoms, 18 k-points, spin-polarised): 86 s on 16 vCPUs (AMD EPYC).", "r²SCAN single point (52 atoms, 18 k-points, spin-polarised): 39 s on 16 vCPUs (AMD EPYC).", "pymatgen, Ewald sums of magnetic dipoles: 2 s on 4 vCPUs (AMD EPYC).", "Together these used 33 vCPU-minutes."]}}